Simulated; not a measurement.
{"formula": "Zr4IrPd", "space_group": "P4/mcc", "property": "orbital make-up of the electronic states", "method": {"name": "r²SCAN, with Löwdin's projections of the states", "program": "our DFT code", "known_error": "In our tests on 61 crystals, our DFT code and VASP agreed within 0.05 eV on a centre and 1 point on a share nine times in ten, but another choice of orbitals often changes a share by 10 to 60% of itself, and typically moves a centre by 0.1 eV, or by 0.3 for an early metal's d and 0.7 for a metal's p."}, "notes": ["Our DFT code projects the states on free atoms' orbitals, made orthogonal by Löwdin's method, and our own script averages over energy, so counts and shares are approximate.", "A shell's centre is the mean energy of the middle 80% of its filled states, over all its element's atoms, and its marks are the means around their 10% and 90% points. Its count includes its share of the bonds, so a formally empty shell has one too.", "Energies are from the Fermi level, and states are counted down to −12 eV, or −17 for Zr 4d. A shell may have gaps between its marks, so its centre is a mean and needn't be a level. Weight in a distant band can pull a mark far out, and the centre too.", "Densities of states are of both spins, and are converged to about 5%, except beside narrow peaks and in dips. Those at the Fermi level are averaged over about 0.1 eV, so beside a steep edge they take in its tail.", "The rest of the states lies in shells that aren't named, such as most elements' outer s, or in no orbital, as between the atoms. Most metals' empty p shells aren't projected on, so their neighbours' counts and shares take in part of that weight.", "These states are calculated without spin–orbit coupling, which would split Ir 5d."], "values": {"filled_shells": {"Zr 4d": {"electrons_per_atom": 3.0, "centre_eV": -1.69, "lower_mark_eV": -4.3, "upper_mark_eV": -0.3}, "Ir 5d": {"electrons_per_atom": 7.9, "centre_eV": -3.44, "lower_mark_eV": -4.7, "upper_mark_eV": -1.7}, "Pd 4d": {"electrons_per_atom": 9.2, "centre_eV": -3.91, "lower_mark_eV": -4.8, "upper_mark_eV": -2.6}}, "states_at_the_fermi_level_per_eV_per_atom": 1.04, "mean_states_per_eV_per_atom_in_ranges_from_the_fermi_level": {"−1.5 to 0 eV": 0.96, "−0.3 to 0 eV": 1.04, "0 to 0.3 eV": 0.92, "0 to 1.5 eV": 0.94}, "shares_at_the_fermi_level_percent": {"Zr 4d": 76, "Ir 5d": 5, "Pd 4d": 2, "the rest": 17}, "states_at_the_fermi_level_per_eV_per_atom_of_its_element": {"Zr 4d": 1.19, "Ir 5d": 0.32, "Pd 4d": 0.13}}, "structure": {"cell": {"a": 6.589, "c": 5.587}, "sites": [["Zr", "8m", 0.1572, 0.3312, 0], ["Ir", "2a", 0, 0, 0.25], ["Pd", "2c", 0.5, 0.5, 0.25]], "relaxed_in": "r²SCAN", "starting_structure": "a calculated one from the Alexandria database"}, "ground_state": {"method": "r²SCAN", "program": "our DFT code", "energy_above_hull_meV_per_atom": 22, "magnetic_order": "none"}, "notes_on_the_results": {"notes": ["Within 1.5 eV of the Fermi level the density of states, per eV and atom and averaged over about 0.1 eV, is highest (1.72) at −0.45 eV. It stays above half of that from −0.88 to +0.18 eV. Within 1.5 eV of the Fermi level it is lowest (0.44) at −1.25 eV."]}, "run_times": {"this_property": ["Our DFT code, r²SCAN single point with density of states (12 atoms, 252 k-points, 1,200-point k-mesh for the density of states): 25 s on 16 vCPUs (AMD EPYC)."]}}